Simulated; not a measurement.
{"formula": "SrAg6Al4", "space_group": "P-6m2", "property": "optical response and colour of a metal", "method": {"name": "r²SCAN", "program": "dft", "known_error": "In our tests on 21 metals, its reflectance near 633 nm missed the measured one by 4 percentage points in the median, but by 19 to 28 in copper, TiN and AuAl₂, and in an earlier test by 38 in VN."}, "notes": ["The spectrum is that of independent particles, without local fields or spin–orbit coupling. The free electrons' damping isn't calculated, but taken as 0.1 eV. The transitions between bands are smeared by 0.1 eV, and their lifetimes, which would smooth peaks and dips, are left out.", "A reflectance is a flat surface's at normal incidence, and the colour is that of its mirror reflection in daylight. They and ε are means over polarisations. The film is free-standing and has that mean ε, and the sunlight is AM1.5G. The sphere is far smaller than the wavelength, and a value for a range is a mean over photon energy.", "r²SCAN puts the filled d bands of Ag too high, so any transitions from them begin too low, in a true metal by some tenths of an eV.", "The lowest plasmon is taken as the first energy at which ε₁ rises through zero with an ε₂ under 2, or under 5 if that zero is sharp. The strongest peak of energy loss can lie far higher. Over 8 eV ε₁ often grazes zero, so the plasmon can be many eV wide, and another zero could have counted. Its energy hasn't been tested against measurement."], "values": {"unscreened_plasma_energy_of_free_electrons_eV": 5.68, "least_unscreened_plasma_energy_over_polarisations_eV": 5.2, "polarisation_of_plasmon_and_onset": "along c", "lowest_plasmon_eV": 9.94, "interband_onset_eV": null, "reflectance_percent": {"450 nm": 64, "550 nm": 66, "633 nm": 71, "650 nm": 72}, "permittivity_at_633_nm": {"ε1": -13, "ε2": 12}, "interband_ε2": {"0.5 eV": 113, "0.75 eV": 66, "1 eV": 39, "1.25 eV": 26, "1.5 eV": 16, "2 eV": 12, "3 eV": 7.3, "5 eV": 4.8}, "plasmonic_quality_−ε1/ε2_at_633_nm": 1.0, "colour_CIELAB": {"L*": 85, "a*": 4, "b*": 2, "C*": 4}, "sunlight_absorbed_by_an_opaque_piece_percent": 25, "daylight_through_a_10_nm_film_percent": 32, "width_of_hyperbolic_range_eV": 0.0, "absorption_of_a_small_sphere_in_water_um2_per_um3": {"400 to 700 nm": 21, "700 to 1350 nm": 2.9}, "mean_interband_ε2_from_800_to_2500_nm": 47}, "structure": {"cell": {"a": 7.437, "c": 4.377}, "sites": [["Sr", "1a", 0, 0, 0], ["Ag", "3j", 0.5351, 0.4649, 0], ["Ag", "3k", 0.2039, 0.7961, 0.5], ["Al", "1c", "1/3", "2/3", 0], ["Al", "3k", 0.7952, 0.2048, 0.5]], "relaxed_in": "r²SCAN", "starting_structure": "a calculated one from the Alexandria database"}, "ground_state": {"method": "r²SCAN", "program": "dft", "energy_above_hull_meV_per_atom": 60, "magnetic_order": "none"}, "notes_on_the_results": {"notes": ["The free electrons' plasma energy is 5.68 eV (5.2 across c and 6.5 along c). The plasmon is given for light polarised along c, where the crystal conducts best. With the transitions between bands, the lowest plasmon lies at 9.94 eV, where that polarisation's ε₁ rises through zero and ε₂, with the free electrons' part, is 1.5.", "For light polarised along c, the ε₂ of the transitions between bands is already over 1 at 0.3 eV, the lowest energy that is looked at, so no onset is given. A clear window, in which it stays under 1 just above the plasmon, is looked for only where the plasmon lies under 5 eV.", "The absorption of a small sphere of it in water has no strong, clear peak between 0.5 and 5 eV, but rises to 105 μm² per μm³ by 5 eV. The sphere's plasmon needs ε₁ near −3.5 and a small ε₂."]}, "run_times": {"this_property": ["r²SCAN single point with independent-particle optics (11 atoms, 360 k-points, 137 bands, k·p interpolation between the k-points): 1.7 min on 4 vCPUs (AMD EPYC)."]}}